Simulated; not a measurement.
{"formula": "CaGd4O7", "space_group": "P-1", "property": "magnetic ground state among collinear orders", "method": {"name": "r²SCAN", "program": "dft", "known_error": "On compounds whose moments are Gd's in our tests, it told rightly whether a magnet has a net moment or is an antiferromagnet in 74 of 88, and gave a net moment to 14 of the 68 antiferromagnets. Its competing phases and elements may have used one too. Put on one zero, their energies agreed within 0.13 meV per atom in nine of ten, but about one magnetic run in fifty ended in another state."}, "notes": ["The moments are spins alone, and a site's is that within a sphere whose radius is about 0.4 of its atom's shortest bond.", "A label such as Gd1 counts that element's sites, in the structure's order.", "The gap in r²SCAN is typically 20 to 30% too narrow, by our tests."], "caution": "Some of these results are doubtful; see the notes after them.", "structure": {"cell": {"a": 7.196, "b": 9.155, "c": 11.588, "alpha": 72.28, "beta": 80.93, "gamma": 89.94}, "sites": [["Ca", "2i", 0.1108, 0.3251, 0.0625], ["Ca", "2i", 0.2894, 0.068, 0.3404], ["Gd", "2i", 0.0195, 0.7168, 0.4281], ["Gd", "2i", 0.0924, 0.8681, 0.1245], ["Gd", "2i", 0.1875, 0.504, 0.7394], ["Gd", "2i", 0.2109, 0.9357, 0.6552], ["Gd", "2i", 0.3086, 0.4917, 0.2628], ["Gd", "2i", 0.3905, 0.6738, 0.9382], ["Gd", "2i", 0.4055, 0.1326, 0.8735], ["Gd", "2i", 0.4835, 0.2844, 0.571], ["O", "2i", 0.0268, 0.4744, 0.3858], ["O", "2i", 0.0496, 0.9735, 0.2837], ["O", "2i", 0.1075, 0.5863, 0.101], ["O", "2i", 0.1271, 0.1164, 0.9984], ["O", "2i", 0.1771, 0.7107, 0.8104], ["O", "2i", 0.194, 0.2641, 0.73], ["O", "2i", 0.2474, 0.8178, 0.5074], ["O", "2i", 0.2509, 0.1795, 0.4972], ["O", "2i", 0.3088, 0.7356, 0.2727], ["O", "2i", 0.3344, 0.2919, 0.1873], ["O", "2i", 0.3775, 0.8814, 0.9992], ["O", "2i", 0.4061, 0.4203, 0.9021], ["O", "2i", 0.4408, 0.0237, 0.7175], ["O", "2i", 0.4689, 0.5253, 0.6148]], "relaxed_in": "r²SCAN", "starting_structure": "a calculated one from the Materials Project"}, "values": {"magnetic_order": "ferrimagnetic", "kind_of_order_is_decided_in_this_method": false, "net_moment_μB_per_formula_unit": 3.5, "magnetisation_T": 0.23, "site_moments_μB": {"Gd1": [6.86, -6.86], "Gd2": [6.85, -6.85], "Gd3": [6.83, -6.83], "Gd4": 6.79, "Gd5": [6.84, -6.84], "Gd6": [6.82, -6.82], "Gd7": [6.84, -6.84], "Gd8": [6.86, -6.86]}, "list_of_orders": [{"order": "spins opposed in none of the Gd7–Gd8 pairs at 3.31 Å, all of the Gd1–Gd2 pairs at 3.32 Å, all of the Gd1–Gd4 pairs at 3.53 Å, none of the Gd1–Gd7 pairs at 4.87 Å, all at 4.89 Å and half of the Gd2–Gd8 pairs at 4.90 Å", "energy_meV_per_magnetic_atom": -3.9}, {"order": "spins opposed in none of the Gd7–Gd8 pairs at 3.31 Å, all of the Gd1–Gd2 pairs at 3.32 Å, all of the Gd1–Gd4 pairs at 3.53 Å, all of the Gd1–Gd7 pairs at 4.87 Å, none at 4.89 Å and half of the Gd2–Gd8 pairs at 4.90 Å", "energy_meV_per_magnetic_atom": -3.9}, {"order": "spins opposed in all of the Gd7–Gd8 pairs at 3.31 Å, all of the Gd1–Gd2 pairs at 3.32 Å, all of the Gd1–Gd4 pairs at 3.53 Å, all of the Gd1–Gd7 pairs at 4.87 Å, none at 4.89 Å and half of the Gd2–Gd8 pairs at 4.90 Å", "energy_meV_per_magnetic_atom": -3.8}, {"order": "the ground state's order (spins opposed in all of the Gd7–Gd8 pairs at 3.31 Å, none of the Gd1–Gd2 pairs at 3.32 Å, half of the Gd1–Gd4 pairs at 3.53 Å, none of the Gd1–Gd7 pairs at 4.87 Å, none at 4.89 Å and all of the Gd2–Gd8 pairs at 4.90 Å)", "energy_meV_per_magnetic_atom": -3.8}, {"order": "spins opposed in none of the Gd7–Gd8 pairs at 3.31 Å, none of the Gd1–Gd2 pairs at 3.32 Å, all of the Gd1–Gd4 pairs at 3.53 Å, all of the Gd1–Gd7 pairs at 4.87 Å, all at 4.89 Å and all of the Gd2–Gd8 pairs at 4.90 Å", "energy_meV_per_magnetic_atom": -3.8}, {"order": "parallel spins", "energy_meV_per_magnetic_atom": 0}]}, "ground_state": {"method": "r²SCAN", "program": "dft", "energy_above_hull_meV_per_atom": 38}, "notes_on_the_results": {"notes": ["By their coarse meshes of k-points, the list's energies can be several meV off.", "The magnetic order is undecided, since the lowest states are too close to rank with confidence. One of them has opposed spins and no net moment, and the values are for another. Spins are opposed in all of the Gd7–Gd8 pairs at 3.31 Å and in none of the Gd1–Gd2 pairs at 3.32 Å. The pairs that O bridges at over 140° are Gd–O–Gd at 4.87 to 5.23 Å (155 to 178°), all parallel; and Gd–O–Gd at 4.90 Å (155 to 156°), 2/3 opposed.", "This is the lowest state found from 47 collinear starts. The list's distances and energies, per Gd, are from rougher runs with fewer k-points, on the structure relaxed from parallel spins. With the full k-points, and relaxed only where that promised a gain, this state lies 3.8 meV per Gd below parallel spins. Relaxing this order promised next to no gain, so its structure is the one to which the parallel start relaxed. The order that is lowest in the list has no final run to set against this one, so the pattern of the opposed spins is in doubt. The list leaves out further states, from −3.8 up."]}}